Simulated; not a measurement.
{"formula": "Cs3RbRe2O8", "space_group": "C2/m", "property": "orbital make-up of the electronic states", "method": {"name": "r²SCAN, with Löwdin's projections of the states", "program": "our DFT code", "known_error": "In our tests on 61 crystals, our DFT code and VASP agreed within 0.05 eV on a centre and 1 point on a share nine times in ten, but another choice of orbitals often changes a share by 10 to 60% of itself, and typically moves a centre by 0.1 eV, or by 0.3 for an early metal's d and 0.7 for a metal's p."}, "notes": ["Our DFT code projects the states on free atoms' orbitals, made orthogonal by Löwdin's method, and our own script averages over energy, so counts and shares are approximate.", "A shell's centre is the mean energy of the middle 80% of its filled states, over all its element's atoms, and its marks are the means around their 10% and 90% points. Its count includes its share of the bonds, so a formally empty shell has one too.", "What a shell has below the lowest energy that is counted, as in the 2s bands of N, O and F, is left out, so its count can be short.", "Energies are from the valence-band top, and states are counted down to −12 eV, or −17 for Cs 5p and Rb 4p. A shell may have gaps between its marks, so its centre is a mean and needn't be a level. Weight in a distant band can pull a mark far out, and the centre too.", "The shares of the highest filled and the lowest empty state are means over any states that are degenerate with them. Those within 0.3 eV can differ, since a flatter band nearby can outweigh that state.", "The rest of the states lies in shells that aren't named, such as most elements' outer s, or in no orbital, as between the atoms. Most metals' empty p shells aren't projected on, so their neighbours' counts and shares take in part of that weight.", "The empty d shell of Cs isn't projected on, so the other atoms' shares take in part of that weight.", "These states are calculated without spin–orbit coupling, which would split Cs 5p, Rb 4p and Re 5d.", "The remaining notes are on the crystal's structure and ground state.", "r²SCAN can choose the wrong magnetic order, or give one to a crystal that really has none."], "caution": "The crystal's structure or ground state is in some doubt; see the notes after the results.", "values": {"filled_shells": {"Cs 5p": {"electrons_per_atom": 5.9, "centre_eV": -9.56, "lower_mark_eV": -9.8, "upper_mark_eV": -8.7}, "Rb 4p": {"electrons_per_atom": 5.9, "centre_eV": -11.81, "lower_mark_eV": -11.9, "upper_mark_eV": -11.3}, "Re 5d": {"electrons_per_atom": 4.2, "centre_eV": -6.72, "lower_mark_eV": -7.4, "upper_mark_eV": -2.7}, "O 2p": {"electrons_per_atom": 4.9, "centre_eV": -5.05, "lower_mark_eV": -7.1, "upper_mark_eV": -3.7}}, "shares_within_0.3_eV_of_the_valence_band_top_percent": {"Re 5d": 44, "O 2p": 44, "the rest": 12}, "shares_within_0.3_eV_of_the_conduction_band_bottom_percent": {"Re 5d": 49, "O 2p": 38, "the rest": 13}, "shares_of_the_highest_filled_state_percent": {"O 2p": 45, "Re 5d": 45, "the rest": 10}, "shares_of_the_lowest_empty_state_percent": {"Re 5d": 49, "O 2p": 37, "the rest": 14}}, "structure": {"cell": {"a": 11.326, "b": 6.567, "c": 8.533, "beta": 92.07}, "sites": [["Cs", "2a", 0, 0, 0], ["Cs", "4i", 0.333, 0, 0.6685], ["Rb", "2c", 0, 0, 0.5], ["Re", "4i", 0.3337, 0, 0.2096], ["O", "4i", 0.1951, 0, 0.3041], ["O", "4i", 0.3489, 0, 0.0049], ["O", "8j", 0.1041, 0.2638, 0.7251]], "relaxed_in": "r²SCAN", "starting_structure": "a calculated one from the Alexandria database"}, "ground_state": {"method": "r²SCAN", "program": "our DFT code", "energy_above_hull_meV_per_atom": 30, "magnetic_order": "antiferromagnetic"}, "notes_on_the_results": {"notes": ["The highest energy at which Cs 5p holds most of the states is −9.22 eV, and the next band begins 1.85 eV above that. The highest energy at which Rb 4p holds most of the states is −11.67 eV, and the next band begins 1.75 eV above that.", "The remaining notes are on the crystal's structure and ground state.", "The crystal's relaxation began in space group P-3m1 with 14 atoms in the primitive cell, and didn't keep that symmetry.", "Against the structure on which the magnetic orders were first compared, the lowest one's relaxation strains the crystal by up to 1.9% and shifts atoms by up to 0.19 Å.", "Where a spin is spread over several atoms, as here, the gap in r²SCAN was typically about half of HSE06's in our tests."]}, "run_times": {"this_property": ["Our DFT code, r²SCAN single point with density of states (28 atoms, 36 k-points, 315-point k-mesh for the density of states, spin-polarised): 7.5 min on 16 vCPUs (Intel Xeon)."]}}